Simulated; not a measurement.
{"formula": "Ba3Ga3NbSi2O14", "space_group": "P321", "property": "vacancy", "of": {"defect": "O vacancy", "site": ["O", "6g", 0.1096, 0.8925, 0.7737], "charge": 0}, "method": {"name": "r²SCAN supercell, relaxed in a fixed cell", "program": "dft", "known_error": "In 25 pure metals the vacancy's energy was 0.3 eV from the measured one on average and up to 1.1 eV off, and O's in twelve oxides 0.8 eV and up to 1.9; no alloy or metallic compound was checked, and of magnetic compounds only two oxides, whose O vacancies were 0.3 and 0.9 eV too high."}, "notes": ["It is in a supercell of 69 atoms that repeats every 10.0 Å.", "In the compound the chemical potential of O is at most its element's, and wherever it is lower, the vacancy costs less by as much.", "Only the neutral defect was calculated, though in a crystal with a gap a charged one may cost less.", "An element's sites are numbered in the order in which the structure lists them.", "The remaining notes are on the crystal's structure and ground state.", "In a wide-gap oxide of Ti, V, Nb, Ta, Mo or W, the gap in r²SCAN is typically 0 to 15% below the measured edge of absorption, by our tests."], "values": {"formation_energy_with_its_atom_put_in_its_element_eV": 4.78, "the_same_with_no_atom_moved_eV": 5.59, "element_as": "O₂ molecules", "change_of_net_moment_muB": 0.0}, "structure": {"cell": {"a": 8.537, "c": 5.2}, "sites": [["Ba", "3e", 0.4305, 0, 0], ["Ga", "3f", 0.7438, 0, 0.5], ["Nb", "1a", 0, 0, 0], ["Si", "2d", "1/3", "2/3", 0.4805], ["O", "2d", "1/3", "2/3", 0.7872], ["O", "6g", 0.1096, 0.8925, 0.7737], ["O", "6g", 0.1758, 0.701, 0.3549]], "relaxed_in": "r²SCAN", "starting_structure": "a calculated one from the Materials Project"}, "ground_state": {"method": "r²SCAN", "program": "dft", "energy_above_hull_meV_per_atom": 0, "magnetic_order": "none"}, "notes_on_the_results": {"notes": ["Of the sites that DFT relaxed, the cheapest is O2.", "Relaxing moves the nearest atoms: 1 Ga by 0.36 Å inwards; 1 Nb by 0.15 Å outwards. The only distance that shortens by 0.4 Å or more, to under 3.6 Å, is Ga–O, from 3.94 to 3.52 Å.", "The crystal's gap in r²SCAN is 4.09 eV, and the vacancy leaves 2.0 electrons in it, about 1.8 eV above the valence band.", "A learned potential (PET-OMat) gave DFT its first guesses, and found no other low minimum by pushing the atoms around this vacancy. From the undistorted crystal, DFT reached the same energy. Also relaxed: O3, 0.62 eV higher (its largest move is Ga's 0.45 Å, its shortest new contact is Ga–Si at 2.60 Å and its highest filled level lies about 0.8 eV above the valence band). A further site was relaxed only with that potential, which puts O1 higher, though it can misrank them."]}, "run_times": {"this_property": ["The learned potential PET-OMat, relaxations of a supercell with a vacancy (68 atoms, 3 defect positions): 75 s on 16 vCPUs (AMD EPYC).", "r²SCAN relaxation in a fixed cell, 5 runs (2×2×2 k-mesh): from 30 s (68 atoms, 7 steps) to 43 s (68 atoms, 9 steps) on 16 vCPUs (AMD EPYC), summing to 3.0 min.", "r²SCAN single point, 11 runs (68 atoms): from 19 s (2×2×2 k-mesh) to 44 s (3×3×3 k-mesh) on 16 vCPUs (AMD EPYC), summing to 5.3 min.", "r²SCAN single point, 2 runs (23 atoms): 17 s (24 k-points) and 33 s (81 k-points) on 4 vCPUs (AMD EPYC).", "Together these used 2.6 vCPU-hours.", "Its runs, timed or not, include those on the perfect crystal, but not any shared ones behind its element's energy."]}}